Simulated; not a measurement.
{"material": "VNi₂Ga on InP(001)", "family": "metallic compounds on III–V and II–VI semiconductors", "design": {"semiconductor": "InP", "face": "(001)", "contact": "VNi2Ga"}, "name": "VNi₂Ga on InP(001)", "semiconductor": "InP", "semiconductor_face": "(001)", "contact": "VNi2Ga", "contact_structure": "relaxed from COD 1522462", "contact_space_group": "Fm-3m", "spin": "none, so any magnetic order is left out", "terminating_element": null, "segregated_element": null, "method": "Periodic cells of alternating semiconductor and contact, each with two interfaces and its own orientation of the contact, which takes the strain. The learned potential PET-MAD chose each cell's endings and arrangement. Our DFT code then relaxed all but the semiconductor's middle in r²SCAN (PAW, 480 eV). A barrier joins r²SCAN's Fermi level to the bulk's HSE06 band edges through the electrostatic potential in that middle, with spin–orbit coupling in the valence edge. It and the interface energy are means of the cell's two interfaces. The interface energy is against the bulk semiconductor and the strained contact, whose strain energy is the learned potential's, at the chemical potentials given, which are in the middle of any range that is left free, and against the pure element for any added atoms. That with no reservoir has each cell at the potentials that favour it least, of those that the two crystals allow. A relaxation has settled once its forces are under 0.12 eV/Å and the next step promises under 0.03 eV, or once they are under 0.35 eV/Å and two steps have gained under 0.03 eV.", "check_against_measurements": {"summary": "This method failed its comparison with measurements on such contacts. Against 47 published barriers of cleanly laid contacts on III–V crystals, nearly all pure metals and two on an antimony-covered face, it was 0.30 eV off (root mean square), and 0.19 eV too low on average. The difference between two contacts on one crystal was 0.22 eV off, which is worse than the 0.17 eV of predicting none, though the difference between two semiconductors under one metal did beat that. These compounds, the ordered alloys and interface energies are unchecked. So these values are this method's, and aren't known to be a real contact's.", "properties": {}}, "notes": ["with one cell, the barrier is that of the arrangement found, and another search could give a different one", "every interface is clean and at 0 K; the search lets the outer 3 to 4 Å of each crystal mix, which for a reactive metal can take up most or all of the contact, as that may be only 11 Å thick", "the search is short and can miss the lowest arrangement, and the barriers have no image lowering or band bending", "the k-mesh is shifted to leave out the zone's centre, so states at a band's very edge aren't sampled; a negative barrier means that the Fermi level lies in the band, and its size is rough", "VASP supplied the band edges' small steps from the k-mesh to the true extrema, and the spin–orbit shift"], "caution": "Some of these results are doubtful; see the notes after them.", "electron_barrier_eV": -0.14, "hole_barrier_eV": 1.47, "hse06_band_gap_eV": 1.34, "interface_energy_J_per_m2": 0.07, "interface_energy_with_no_reservoir_J_per_m2": 0.61, "values_are": "means over the cells", "cells_without_a_result": 0, "barrier_standard_error_eV": 0.14, "barrier_standard_error_is": "from the 0.14 eV by which such a contact's cells usually scatter", "chemical_potentials_against_the_elements_eV": {"In": -0.38, "P": -0.38, "V": -0.41, "Ni": -0.2, "Ga": -0.41}, "cells": [{"contact_face": "(100)", "contact_strains_percent": [2.8, 2.8], "area_angstrom2": 69.7, "formula": "Ga16In32Ni40P36V16", "electron_barrier_eV": -0.14, "hole_barrier_eV": 1.47, "interface_energy_J_per_m2": 0.07, "k_mesh": [4, 4, 1], "largest_force_eV_per_angstrom": 0.058, "relaxation_settled": true, "thickest_mixed_layer_angstrom": 0.0, "contact_atoms": 72, "contact_atoms_over_3.6_angstrom_from_the_semiconductors": 48, "structure_from_the_learned_potential": {"lattice_angstrom": [[8.349, 0.0, 0.0], [0.0, 8.349, 0.0], [2.082, -2.067, 37.009]], "species": ["Ni", "Ni", "Ni", "Ni", "Ni", "Ni", "Ni", "Ni", "V", "V", "V", "V", "Ga", "Ga", "Ga", "Ga", "Ni", "Ni", "Ni", "Ni", "Ni", "Ni", "Ni", "Ni", "P", "P", "P", "P", "In", "In", "In", "In", "P", "P", "P", "P", "In", "In", "In", "In", "P", "P", "P", "P", "In", "In", "In", "In", "P", "P", "P", "P", "In", "In", "In", "In", "P", "P", "P", "P", "In", "In", "In", "In", "P", "P", "P", "P", "In", "In", "In", "In", "P", "P", "P", "P", "In", "In", "In", "In", "P", "P", "P", "P", "In", "In", "In", "In", "P", "P", "P", "P", "Ni", "Ni", "Ni", "Ni", "Ni", "Ni", "Ni", "Ni", "Ga", "Ga", "Ga", "Ga", "V", "V", "V", "V", "Ni", "Ni", "Ni", "Ni", "Ni", "Ni", "Ni", "Ni", "Ga", "Ga", "Ga", "Ga", "V", "V", "V", "V", "Ni", "Ni", "Ni", "Ni", "Ni", "Ni", "Ni", "Ni", "Ga", "Ga", "Ga", "Ga", "V", "V", "V", "V"], "cartesian_positions_angstrom": [[4.185, 4.158, -15.747], [0.012, 4.157, -15.747], [4.188, 8.332, -15.747], [0.013, 8.331, -15.747], [2.089, 2.058, -15.735], [6.262, 6.228, -15.735], [6.264, 2.052, -15.734], [2.088, 6.231, -15.734], [8.348, 6.244, -14.402], [8.349, 2.07, -14.402], [4.174, 6.245, -14.402], [4.175, 2.071, -14.402], [6.271, 4.144, -14.35], [2.097, 8.322, -14.349], [2.096, 4.148, -14.348], [6.272, 8.319, -14.348], [0.012, 8.332, -13.043], [0.01, 4.157, -13.043], [4.186, 4.159, -13.043], [4.186, -0.016, -13.043], [6.261, 2.058, -13.006], [2.086, 6.236, -13.006], [2.087, 2.061, -13.006], [6.26, 6.232, -13.006], [8.347, 6.239, -12.014], [4.172, 6.241, -12.014], [8.347, 2.065, -12.014], [4.173, 2.066, -12.014], [6.258, 2.086, -10.335], [6.258, 6.26, -10.335], [2.083, 6.26, -10.335], [2.084, 2.086, -10.335], [6.263, 4.174, -8.873], [2.089, 4.173, -8.873], [6.263, 8.348, -8.872], [2.088, 8.347, -8.873], [4.174, 4.174, -7.383], [4.174, 8.348, -7.383], [-0.0, 4.174, -7.383], [0.0, 8.349, -7.383], [4.176, 6.26, -5.92], [4.176, 2.086, -5.92], [0.002, 6.26, -5.92], [0.002, 2.086, -5.92], [6.262, 2.087, -4.428], [6.262, 6.262, -4.428], [2.087, 2.087, -4.428], [2.087, 6.262, -4.428], [6.262, 4.174, -2.952], [6.262, 0.0, -2.952], [2.087, 4.174, -2.952], [2.087, 0.0, -2.952], [0.0, 8.349, -1.476], [0.0, 4.174, -1.476], [4.174, 8.349, -1.476], [4.174, 4.174, -1.476], [0.0, 2.087, 0.0], [0.0, 6.262, 0.0], [4.174, 2.087, 0.0], [4.174, 6.262, 0.0], [2.087, 6.262, 1.476], [2.087, 2.087, 1.476], [6.262, 6.262, 1.476], [6.262, 2.087, 1.476], [2.087, 0.0, 2.952], [2.087, 4.174, 2.952], [6.262, 0.0, 2.952], [6.262, 4.174, 2.952], [4.174, 4.174, 4.428], [4.174, 8.349, 4.428], [0.0, 4.174, 4.428], [0.0, 0.0, 4.428], [4.175, 6.26, 5.92], [4.174, 2.086, 5.92], [0.0, 6.26, 5.92], [0.0, 2.086, 5.92], [6.261, 2.088, 7.383], [6.261, 6.262, 7.382], [2.086, 2.088, 7.382], [2.086, 6.262, 7.382], [2.089, -0.0, 8.871], [6.264, 4.173, 8.871], [6.264, -0.002, 8.87], [2.089, 4.174, 8.871], [0.002, 0.002, 10.333], [0.003, 4.176, 10.334], [4.177, 0.002, 10.333], [4.178, 4.177, 10.333], [8.328, 6.264, 12.011], [4.154, 2.09, 12.011], [4.154, 6.264, 12.011], [8.329, 2.089, 12.011], [4.193, 0.002, 13.006], [0.02, 0.002, 13.006], [0.008, 4.176, 13.006], [4.184, 4.177, 13.006], [6.244, 2.075, 13.039], [2.069, 6.248, 13.039], [2.07, 2.072, 13.04], [6.244, 6.248, 13.04], [6.273, 8.338, 14.344], [2.089, 4.162, 14.344], [2.098, 8.336, 14.346], [6.263, 4.163, 14.346], [4.162, 2.088, 14.399], [4.162, 6.262, 14.399], [8.336, 2.087, 14.399], [8.336, 6.262, 14.399], [0.004, 4.175, 15.731], [4.191, 0.001, 15.731], [0.014, 0.001, 15.731], [4.177, 4.176, 15.732], [6.252, 6.25, 15.743], [2.077, 2.073, 15.743], [6.252, 2.073, 15.743], [2.078, 6.246, 15.743], [8.345, 2.083, 17.127], [8.345, 6.258, 17.127], [4.17, 2.084, 17.127], [4.171, 6.259, 17.127], [2.091, 8.342, 17.133], [2.085, 4.167, 17.133], [6.265, 8.343, 17.133], [6.259, 4.168, 17.133], [4.177, 8.346, 18.503], [4.173, 4.172, 18.502], [8.352, 8.344, 18.502], [8.347, 4.17, 18.502], [2.087, 2.082, 18.503], [2.088, 6.258, 18.502], [6.262, 2.084, 18.503], [6.262, 6.258, 18.503], [6.261, 8.347, 19.879], [6.259, 4.173, 19.879], [2.086, 8.346, 19.879], [2.084, 4.172, 19.879], [8.35, 6.255, 19.873], [8.349, 2.08, 19.873], [4.175, 6.257, 19.873], [4.174, 2.083, 19.873]]}, "structure_relaxed_in_r2scan": {"lattice_angstrom": [[8.349, 0.0, 0.0], [0.0, 8.349, 0.0], [2.083, -2.071, 36.934]], "species": ["Ni", "Ni", "Ni", "Ni", "Ni", "Ni", "Ni", "Ni", "V", "V", "V", "V", "Ga", "Ga", "Ga", "Ga", "Ni", "Ni", "Ni", "Ni", "Ni", "Ni", "Ni", "Ni", "P", "P", "P", "P", "In", "In", "In", "In", "P", "P", "P", "P", "In", "In", "In", "In", "P", "P", "P", "P", "In", "In", "In", "In", "P", "P", "P", "P", "In", "In", "In", "In", "P", "P", "P", "P", "In", "In", "In", "In", "P", "P", "P", "P", "In", "In", "In", "In", "P", "P", "P", "P", "In", "In", "In", "In", "P", "P", "P", "P", "In", "In", "In", "In", "P", "P", "P", "P", "Ni", "Ni", "Ni", "Ni", "Ni", "Ni", "Ni", "Ni", "Ga", "Ga", "Ga", "Ga", "V", "V", "V", "V", "Ni", "Ni", "Ni", "Ni", "Ni", "Ni", "Ni", "Ni", "Ga", "Ga", "Ga", "Ga", "V", "V", "V", "V", "Ni", "Ni", "Ni", "Ni", "Ni", "Ni", "Ni", "Ni", "Ga", "Ga", "Ga", "Ga", "V", "V", "V", "V"], "cartesian_positions_angstrom": [[4.183, 4.162, -15.716], [0.009, 4.16, -15.716], [4.184, 8.336, -15.716], [0.009, 8.335, -15.716], [2.089, 2.063, -15.709], [6.261, 6.235, -15.709], [6.263, 2.06, -15.709], [2.086, 6.237, -15.709], [8.35, 6.246, -14.404], [8.352, 2.071, -14.404], [4.176, 6.247, -14.404], [4.177, 2.072, -14.404], [6.268, 4.151, -14.331], [2.094, 8.328, -14.331], [2.094, 4.153, -14.331], [6.269, 8.325, -14.331], [0.007, 8.334, -13.096], [0.006, 4.16, -13.096], [4.181, 4.161, -13.096], [4.181, -0.013, -13.096], [6.264, 2.065, -12.987], [2.089, 6.242, -12.987], [2.09, 2.068, -12.987], [6.263, 6.239, -12.987], [8.351, 6.245, -12.006], [4.176, 6.247, -12.006], [8.352, 2.071, -12.006], [4.177, 2.072, -12.006], [6.263, 2.084, -10.354], [6.262, 6.259, -10.354], [2.088, 6.258, -10.354], [2.088, 2.084, -10.354], [6.263, 4.171, -8.876], [2.089, 4.17, -8.876], [6.263, 8.346, -8.876], [2.089, 8.345, -8.876], [4.176, 4.172, -7.393], [4.176, 8.347, -7.393], [0.001, 4.172, -7.393], [0.001, 8.347, -7.393], [4.174, 6.26, -5.907], [4.174, 2.085, -5.907], [-0.0, 6.26, -5.907], [-0.0, 2.085, -5.907], [6.262, 2.087, -4.428], [6.262, 6.262, -4.428], [2.087, 2.087, -4.428], [2.087, 6.262, -4.428], [6.262, 4.174, -2.952], [6.262, 0.0, -2.952], [2.087, 4.174, -2.952], [2.087, 0.0, -2.952], [0.0, 8.349, -1.476], [0.0, 4.174, -1.476], [4.174, 8.349, -1.476], [4.174, 4.174, -1.476], [0.0, 2.087, 0.0], [0.0, 6.262, 0.0], [4.174, 2.087, 0.0], [4.174, 6.262, 0.0], [2.087, 6.262, 1.476], [2.087, 2.087, 1.476], [6.262, 6.262, 1.476], [6.262, 2.087, 1.476], [2.087, 0.0, 2.952], [2.087, 4.174, 2.952], [6.262, 0.0, 2.952], [6.262, 4.174, 2.952], [4.174, 4.174, 4.428], [4.174, 8.349, 4.428], [0.0, 4.174, 4.428], [0.0, 0.0, 4.428], [4.176, 6.262, 5.908], [4.176, 2.087, 5.908], [0.002, 6.262, 5.908], [0.002, 2.087, 5.908], [6.264, 2.087, 7.394], [6.264, 6.262, 7.394], [2.089, 2.087, 7.394], [2.089, 6.262, 7.394], [2.094, -0.0, 8.879], [6.27, 4.175, 8.879], [6.268, -0.0, 8.879], [2.096, 4.174, 8.88], [0.008, 0.0, 10.359], [0.01, 4.174, 10.359], [4.183, 0.0, 10.359], [4.185, 4.175, 10.359], [8.331, 6.261, 12.014], [4.157, 2.087, 12.014], [4.157, 6.261, 12.014], [8.331, 2.086, 12.014], [4.192, 0.0, 12.994], [0.018, -0.0, 12.994], [0.009, 4.174, 12.994], [4.184, 4.175, 12.994], [6.249, 2.082, 13.104], [2.074, 6.255, 13.105], [2.075, 2.08, 13.105], [6.249, 6.256, 13.104], [6.274, 8.342, 14.34], [2.093, 4.167, 14.34], [2.099, 8.341, 14.341], [6.267, 4.168, 14.341], [4.165, 2.088, 14.414], [4.165, 6.262, 14.413], [8.34, 2.087, 14.413], [8.34, 6.262, 14.413], [0.009, 4.177, 15.72], [4.191, 0.004, 15.72], [0.015, 0.003, 15.72], [4.182, 4.178, 15.72], [6.249, 6.253, 15.727], [2.075, 2.077, 15.727], [6.249, 2.077, 15.727], [2.075, 6.251, 15.727], [8.344, 2.085, 17.118], [8.344, 6.26, 17.118], [4.17, 2.086, 17.118], [4.17, 6.261, 17.118], [2.094, 8.343, 17.093], [2.089, 4.169, 17.093], [6.268, 8.344, 17.093], [6.264, 4.17, 17.093], [4.179, 8.346, 18.475], [4.176, 4.172, 18.475], [8.354, 8.345, 18.475], [8.35, 4.17, 18.475], [2.085, 2.082, 18.475], [2.086, 6.257, 18.475], [6.26, 2.084, 18.475], [6.26, 6.258, 18.475], [6.263, 8.348, 19.83], [6.26, 4.173, 19.83], [2.088, 8.347, 19.83], [2.086, 4.172, 19.83], [8.35, 6.256, 19.855], [8.35, 2.082, 19.855], [4.176, 6.258, 19.855], [4.175, 2.083, 19.855]]}}], "notes_on_the_results": {"notes": ["in cell 1 the two interfaces together are rich in the semiconductor's anions, as the search could choose among a face's endings and add atoms; a real contact with fewer to draw on could have another barrier", "at electron barriers under 0.09 eV the Fermi level is inside r²SCAN's own conduction band, whose electrons may hold the barrier up", "the search could add or remove atoms at the chemical potentials given, as if from a reservoir, and the interface energy includes what that gained; had the two crystals been their only source, with pure elements left over, the same cells would give 0.61 J/m², or less if those elements reacted in turn"]}, "run_times": ["structure search with the learned potential PET-MAD, 3 runs (140 to 175 atoms): 448 to 636 s each on 16 vCPUs (Intel Xeon).", "r²SCAN relaxation in our DFT code (140 atoms): 177 s on 16 vCPUs (AMD EPYC).", "r²SCAN single point in our DFT code (140 atoms): 932 s on 16 vCPUs (AMD EPYC)."]}